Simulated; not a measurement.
{"formula": "Na2Cr2SiSe6", "space_group": "C2/m", "property": "refractive index and optical absorption", "method": {"name": "r²SCAN by independent particles, moved to HSE06's gap, without excitons, local fields, phonons or spin–orbit coupling", "program": "dft", "known_error": "We have no test on magnets, and in our tests on 54 other crystals with direct gaps over 1.2 eV, it missed the refractive index measured below the gap by 3% on average."}, "notes": ["In a magnet one shift for all transitions is crude, and those within an ion's own shell, which colour many such crystals, are missing.", "HSE06 can open a false gap in a magnetic chalcogenide, pnictide or intermetallic compound of V, Cr, Fe, Co or Ni that is really a metal, or make a real gap far too wide: in one of our tests three times the measured one.", "The onsets share the error of HSE06's gap. In our tests on 44 magnetic insulators of 3d metals, HSE06 missed the measured gap, mostly an edge of absorption, by 0.7 eV on average, and was usually too wide.", "The remaining notes are on the crystal's structure and ground state.", "r²SCAN can choose the wrong magnetic order, or give one to a crystal that really has none."], "caution": "The crystal's structure or ground state is in some doubt; see the notes after the results.", "values": {"refractive_index_at_long_wavelengths": 2.75, "electronic_permittivity": 7.58, "refractive_index_at_589_nm": 3.29, "refractive_index_at_589_nm_by_polarisation": {"nearly perpendicular to the ab plane": 2.74, "along b": 3.5, "at 3° from a": 3.56}, "birefringence_at_long_wavelengths": 0.397, "birefringence_at_589_nm": 0.817, "abbe_number": null, "onset_of_direct_absorption_at_1_per_μm_eV": 2.22, "onset_above_band_gap_eV": 0.29, "onset_of_direct_absorption_at_10_per_μm_eV": 2.32, "direct_absorption_at_589_nm_per_μm": 0, "efficiency_of_an_ideal_solar_cell_0.5_μm_thick_by_direct_absorption_percent": 15.9}, "structure": {"cell": {"a": 6.355, "b": 10.945, "c": 7.296, "beta": 106.79}, "sites": [["Na", "4g", 0, 0.1693, 0], ["Cr", "4h", 0, 0.3332, 0.5], ["Si", "2c", 0, 0, 0.5], ["Se", "4i", 0.2537, 0, 0.3023], ["Se", "8j", 0.229, 0.1627, 0.6969]], "relaxed_in": "r²SCAN", "starting_structure": "a calculated one from the Alexandria database"}, "ground_state": {"method": "r²SCAN", "program": "dft", "energy_above_hull_meV_per_atom": 25, "magnetic_order": "antiferromagnetic"}, "notes_on_the_results": {"notes": ["Every transition is moved up by 0.46 eV, which makes the least direct gap 2.12 eV, as in HSE06. The band gap in HSE06 is 1.93 eV, and without phonons nothing is absorbed between the two.", "The transition across r²SCAN's least direct gap is forbidden or nearly so: its Kane energy 2|p|²/m is under 0.01 eV. The first transition at that point whose mean Kane energy is 1 eV or more lies 0.17 eV higher.", "Some polarisation reaches 1 per μm at 2.20 eV, and at 2.35 eV all of them do, a spread of 0.15 eV. The first polarisation lies along a and the last nearly perpendicular to the ab plane, 81° apart.", "Up to 9 eV, the mean ε₂, smoothed by 0.1 eV, has peaks of 8.0 at 3.1 eV, 8.4 at 4.6 eV and 8.8 at 6.7 eV.", "The mean index rises by 0.3623 from 656 to 486 nm, for an Abbe number of 6.3, which doesn't count, since the crystal absorbs at or near those wavelengths.", "Sunlight (AM1.5G) offers 16.2 mA/cm² above the band gap of 1.93 eV, of which a film 500 nm thick on a mirror, with no reflection at its front, absorbs 10.6 by direct transitions. With only the radiative loss of a perfect absorber with that gap, a film's efficiency would be 15.9%.", "The remaining notes are on the crystal's structure and ground state.", "Without a U, the gap in r²SCAN of a compound with moments on an open d shell can be several times too narrow."]}, "run_times": {"this_property": ["HSE06 single point with band energies (22 atoms, 20 k-points, bands at 8 k-points, spin-polarised): 73 s on 16 vCPUs (AMD EPYC).", "PBEsol+U single point (22 atoms, 6 k-points, spin-polarised): 12 s on 4 vCPUs (Intel Xeon).", "HSE06 single point (22 atoms, 20 k-points, spin-polarised): 76 s on 16 vCPUs (Intel Xeon).", "r²SCAN single point with independent-particle optics (22 atoms, 80 k-points, 40-point k-mesh for the optics, 257 bands, k·p interpolation between the k-points, spin-polarised): 2.6 min on 16 vCPUs (Intel Xeon).", "r²SCAN single point with independent-particle optics (22 atoms, 80 k-points, 1 k-point for the optics, 57 empty bands, spin-polarised): 51 s on 16 vCPUs (Intel Xeon).", "Together these used 95 vCPU-minutes."]}}